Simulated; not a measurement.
{"material": "amorphous W₆₈Ti₁₇Al₁₅", "nominal_atomic_percent": {"Al": 15.0, "Ti": 17.0, "W": 68.0}, "how_its_cells_were_made": "The learned potential PET-MAD-S 1.6 cooled 6 melts of about 100 atoms (starting temperature 3000 to 3300 K) at 33 to 110 K/ps, with its pressure corrected to DFT's, to 45% of their starting temperature, and then to 300 K in a few ps. VASP, in r²SCAN at one k-point, without spin, then relaxed each glass's atoms and volume at 0 K. So fast a quench leaves more disorder than a real glass has, and the composition may really crystallise or unmix.", "cell": "Number 4 of 6. One cell's values scatter about the glass's.", "atoms_in_the_cell": {"Al": 16, "Ti": 17, "W": 70}, "structure": {"method": "A learned potential's quench, relaxed in r²SCAN by VASP.", "cubic_cell_side_angstrom": 11.879, "positions_angstrom": {"Al": [[6.48, 10.99, 6.74], [2.54, 2.45, 2.88], [1.55, 0.06, 1.92], [1.8, 7.47, 2.04], [10.47, 5.94, 11.58], [9.1, 1.43, 3.38], [7.73, 6.11, 9.22], [7.96, 9.82, 11.0], [5.03, 10.62, 1.53], [4.06, 11.39, 10.53], [8.58, 1.99, 0.84], [5.35, 8.17, 6.09], [1.47, 4.9, 7.27], [0.37, 7.32, 6.76], [7.52, 2.48, 10.08], [8.89, 4.0, 8.27]], "Ti": [[3.78, 10.68, 5.81], [7.07, 7.26, 11.48], [4.77, 9.77, 8.42], [4.94, 2.15, 10.04], [8.15, 4.62, 11.77], [7.55, 3.81, 3.13], [3.76, 1.83, 5.35], [6.7, 11.55, 9.34], [8.41, 2.97, 5.79], [7.36, 6.05, 6.36], [6.56, 10.31, 3.99], [10.38, 2.98, 10.65], [11.18, 5.7, 9.01], [6.53, 1.79, 7.46], [8.82, 11.58, 5.53], [11.21, 11.21, 3.83], [4.52, 8.12, 2.58]], "W": [[5.03, 7.05, 9.22], [11.28, 2.88, 7.82], [6.59, 0.75, 2.38], [2.13, 10.96, 8.48], [1.22, 9.95, 6.03], [2.79, 7.5, 4.91], [3.61, 3.11, 7.57], [1.52, 0.53, 4.65], [2.32, 9.89, 3.48], [2.75, 9.64, 0.8], [9.56, 8.31, 0.7], [11.7, 0.76, 9.64], [11.15, 6.68, 2.16], [3.34, 5.41, 2.43], [3.88, 1.12, 0.78], [1.29, 5.47, 11.81], [0.7, 5.85, 4.51], [2.79, 8.96, 10.13], [7.2, 7.52, 3.84], [10.25, 4.23, 3.87], [10.66, 10.23, 11.03], [9.22, 1.19, 8.14], [5.75, 4.86, 10.85], [0.5, 8.03, 11.47], [0.94, 4.45, 2.37], [2.44, 1.55, 9.93], [5.77, 3.78, 5.66], [3.44, 3.7, 0.37], [1.59, 1.34, 7.21], [6.58, 0.18, 11.78], [5.35, 9.2, 11.21], [10.98, 0.67, 0.8], [7.98, 8.88, 6.05], [5.9, 5.56, 1.62], [8.95, 11.01, 1.48], [9.3, 10.32, 8.46], [5.25, 5.97, 4.34], [10.55, 9.37, 6.05], [9.37, 9.11, 3.41], [9.07, 0.35, 10.66], [3.62, 6.87, 11.82], [9.58, 7.34, 7.5], [0.98, 3.22, 5.18], [6.11, 2.82, 0.65], [3.98, 0.2, 3.33], [6.37, 1.19, 4.85], [8.57, 6.21, 2.08], [4.15, 5.87, 7.03], [0.18, 8.42, 4.04], [3.17, 4.52, 4.92], [10.65, 4.93, 6.34], [1.85, 6.64, 9.36], [11.36, 11.67, 7.07], [0.08, 9.15, 8.81], [4.31, 0.48, 7.93], [7.1, 9.05, 1.63], [1.08, 2.3, 0.34], [7.15, 8.65, 8.7], [3.46, 4.62, 9.67], [2.84, 8.27, 7.48], [0.99, 3.66, 9.79], [9.6, 7.91, 9.99], [9.88, 6.9, 4.8], [6.02, 4.3, 8.24], [10.45, 3.84, 1.37], [5.0, 3.15, 3.02], [10.77, 1.76, 5.46], [11.81, 9.65, 1.63], [1.3, 11.19, 11.19], [11.8, 1.98, 2.92]]}}, "density": {"method": "The volume that VASP's r²SCAN gave after the learned potential's quench.", "known_error": "Against 31 measured amorphous metals it was 3% high on average, and its root-mean-square error in a change was 9%.", "g_per_cm3": 14.0}, "resistivity": {"method": "Calculated by the Kubo–Greenwood formula, in r²SCAN without spin, by our plane-wave PAW DFT code, at 500 eV on a shifted 3×3×3 mesh. The formula's delta function is broadened to a half-width of 0.1 eV at 1/e of its height. The conductivity is averaged over the axes. The structure is VASP's relaxed one, with no thermal motion, so the temperature enters only by the Fermi function. Spin–orbit coupling, localisation beyond the cell, and a real sample's impurities, voids and surfaces are left out.", "known_error": "It narrowly missed our bar on 93 measured amorphous metals with under 40% of Mn, Fe and Co. It was about 10% low on average, and the root-mean-square error of the logarithm was 26% (32% among films), against 53% for one constant. By a split made afterwards, the 71 that are based on transition metals give 21% against 28%, with 83% of clearly different pairs in the right order, where our bar is 85%. All ten that measure over 300 µΩ cm came out at 0.4 to 0.7 of that. Only one of the 93 held nitrogen, and none was a boride or phosphide of an early transition metal.", "cautions": ["Some of these results are doubtful; see the notes after them."], "at_300_k_microohm_cm": 165.0, "at_other_broadenings_microohm_cm": {"0.05 eV": 177.0, "0.2 eV": 159.0, "0.4 eV": 150.0}, "notes_on_the_results": {"cautions": ["In this cell, Bragg reflections are stronger than in most of our glasses, and such partial order can lower the resistivity.", "In this cell, the program found no broadening at which the conductivity is level at 300 K.", "Among the checked alloys that were calculated at 100 to 200 µΩ cm, one constant did as well as this method (22%), so a small difference from another such alloy may not be real."]}}, "density_of_states": {"method": "Our sums over the same levels, in r²SCAN without spin, by our plane-wave PAW DFT code, each broadened by exp(−x²/s²) with s = 0.15 eV, and counting both spins.", "known_error": "It wasn't checked against measurements. A measured Sommerfeld coefficient is larger than the bare one, by the electrons' coupling to vibrations and spins.", "at_the_fermi_level_per_ev_and_atom": 0.69}, "run_times": ["r²SCAN ground state and Kubo–Greenwood sums in our DFT code (103 atoms): 275 s on 16 vCPUs (AMD EPYC)."]}